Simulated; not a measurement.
{"formula": "Sc4FeTe", "space_group": "C2/c", "property": "relaxed structure and formation energy", "method": {"name": "r²SCAN", "program": "dft", "known_error": "On magnetic metals in our tests, it missed measured formation enthalpies by 0.08 eV per atom and volumes by 2% on average. Its competing phases and elements may have used any of our builds. Put on one zero, their energies agreed within 0.13 meV per atom in nine of ten, but about one magnetic run in fifty ended in another state."}, "notes": ["A learned potential took the relaxation's first steps, and DFT finished it. No distortion of lower symmetry was looked for, except any that an order of spins or orbitals brings, so the crystal may be unstable against one.", "The values with spin–orbit coupling rest on a further run, with no atom moved and the spins started along c. All the others leave it out.", "The hull is built from a list of measured and predicted phases of these elements, in the same method. Most of those were relaxed by a learned potential and then loosely by DFT, which in a few left the potential's cell as it was.", "In our tests the cohesive energies of 22 transition metals missed by 0.4 eV per atom on average, and a compound carries its elements' errors in proportion.", "The states at the Fermi level are averaged over about 0.1 eV.", "A label such as Sc1 counts that element's sites, in the structure's order.", "Our list of phases has no other structure of this formula, so none was compared.", "r²SCAN can give a metal moments that are too large, or that the real one lacks, and can choose the wrong order."], "values": {"formation_energy_eV_per_atom": -0.426, "energy_above_hull_meV_per_atom": 84, "cohesive_energy_eV_per_atom": 4.27, "band_gap_eV": 0.0, "states_at_fermi_level_per_eV_per_atom": 0.48, "unenhanced_sommerfeld_coefficient_mJ_per_K2_per_mol_of_atoms": 1.12, "density_g_per_cm3": 4.57, "volume_Å3_per_atom": 21.99, "magnetic_order": "antiferromagnetic", "kind_of_order_is_decided_in_this_method": true, "net_moment_μB_per_formula_unit": 0.0, "formation_energy_with_spin_orbit_eV_per_atom": -0.423, "band_gap_with_spin_orbit_eV": 0.0, "states_at_fermi_level_with_spin_orbit_per_eV_per_atom": 0.48, "dimensions_of_bonding": 3, "is_polar": false, "nearest_neighbours_Å": {"Sc–Fe": 2.63, "Sc–Te": 2.98}, "neighbours": {"Sc1": "2 Fe at 2.63 and 2.65 Å (65° apart), 2 Te at 3.01 and 3.11 Å and 8 Sc at 3.10 to 3.53 Å", "Sc2": "2 Fe at 2.67 and 2.74 Å, 3 Te (1 at 2.98, 1 at 3.23 and 1 at 3.50 Å) and 8 Sc at 3.10 to 3.53 Å", "Fe": "8 Sc at 2.63 to 2.74 Å and 2 Fe at 2.84 Å", "Te": "10 Sc at 2.98 to 3.50 Å"}, "lowest_mixture_of_other_formulas": [{"formula": "Sc6FeTe2", "space_group": "P-62m", "share_of_atoms": 0.75, "formation_energy_eV_per_atom": -0.653, "structure_is_from": "the Materials Project"}, {"formula": "ScFe2", "space_group": "Fd-3m", "share_of_atoms": 0.125, "formation_energy_eV_per_atom": -0.164, "structure_is_from": "the Materials Project"}, {"formula": "Sc", "share_of_atoms": 0.125}], "energy_above_that_mixture_meV_per_atom": 84}, "structure": {"cell": {"a": 8.124, "b": 12.135, "c": 5.671, "beta": 109.23}, "sites": [["Sc", "8f", 0.1027, 0.1714, 0.0557], ["Sc", "8f", 0.2261, 0.4215, 0.3844], ["Fe", "4e", 0, -0.0013, 0.25], ["Te", "4e", 0, 0.6212, 0.25]], "relaxed_in": "r²SCAN", "before_relaxation": {"source": "a calculated one from the Alexandria database", "space_group": "C2/c", "cell": {"a": 8.424, "b": 12.326, "c": 5.686, "beta": 115.66}, "sites": [["Sc", "8f", 0.1088, 0.1672, 0.0755], ["Sc", "8f", 0.2339, 0.4289, 0.3425], ["Fe", "4e", 0, 0.0001, 0.25], ["Te", "4e", 0, 0.6262, 0.25]]}}, "notes_on_the_results": {"notes": ["Through its 2 Te, Sc1 shares an edge with 1 Sc, and corners with 16 Sc (Sc–Te–Sc 61 to 157°). Through its 3 Te, Sc2 shares a face with 1 Sc, edges with 4 Sc, and corners with 16 Sc (Sc–Te–Sc 61 to 163°). That count leaves out Fe.", "The formation energy is relative to hcp Sc (ferromagnetic in r²SCAN, unlike the real metal; the moments lower that metal by about 40 meV per Sc atom), ferromagnetic bcc Fe and trigonal Te."]}, "run_times": {"relaxation_and_ground_state": ["The learned potential PET-OMat, first guess at the structure, which DFT may not use (12 atoms): 9 s on 4 vCPUs (AMD EPYC).", "r²SCAN single point, 2 runs (12 atoms): 22 s (175 k-points, light settings) and 37 s (36 k-points, spin-polarised) on 4 vCPUs (AMD EPYC).", "r²SCAN single point, 23 runs: from 14 s (12 atoms, 320 k-points) to 3.5 min (24 atoms, 192 k-points, spin-polarised) on 16 vCPUs (AMD EPYC), summing to 23 min.", "r²SCAN relaxation, 6 runs: from 24 s (12 atoms, 175 k-points, 7 steps) to 3.9 min (24 atoms, 80 k-points, spin-polarised, 9 steps) on 16 vCPUs (AMD EPYC), summing to 12 min.", "r²SCAN single point, 4 runs (12 atoms, spin-polarised, light settings): from 37 s (160 k-points) to 52 s (175 k-points) on 16 vCPUs (AMD EPYC), summing to 3.0 min.", "r²SCAN single point with band energies (24 atoms, 180 k-points, bands at 126 k-points, spin-polarised): 2.5 min on 16 vCPUs (AMD EPYC).", "r²SCAN single point with density of states (24 atoms, 40 k-points, 320-point k-mesh for the density of states, spin-polarised): 56 s on 16 vCPUs (AMD EPYC).", "r²SCAN+SOC single point with density of states (24 atoms, 40 k-points, 320-point k-mesh for the density of states): 4.7 min on 16 vCPUs (AMD EPYC).", "Together these used 12 vCPU-hours."]}}